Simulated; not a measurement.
{"material": "YNi on α-Ga₂O₃(11-20)", "family": "contacts to zinc oxide and gallium oxide", "design": {"semiconductor": "alpha-Ga2O3", "face": "(11-20)", "contact": "YNi"}, "name": "YNi on α-Ga₂O₃(11-20)", "semiconductor": "alpha-Ga2O3", "semiconductor_face": "(11-20)", "contact": "YNi", "contact_structure": "relaxed from COD 2106095", "contact_space_group": "Pnma", "spin": "none, so any magnetic order is left out", "terminating_element": null, "segregated_element": null, "method": "Periodic cells of alternating semiconductor and contact, each with two interfaces and its own orientation of the contact, which takes the strain. The learned potential PET-MAD chose each cell's endings and arrangement. Our DFT code then relaxed all but the semiconductor's middle in r²SCAN (PAW, 480 eV). A barrier joins r²SCAN's Fermi level to the bulk's HSE06 band edges through the electrostatic potential in that middle, with spin–orbit coupling in the valence edge. It and the interface energy are means of the cell's two interfaces. The interface energy is against the bulk semiconductor and the strained contact, whose strain energy is the learned potential's, at the chemical potentials given, which are in the middle of any range that is left free, and against the pure element for any added atoms. That with no reservoir has each cell at the potentials that favour it least, of those that the two crystals allow. A relaxation has settled once its forces are under 0.12 eV/Å and the next step promises under 0.03 eV, or once they are under 0.35 eV/Å and two steps have gained under 0.03 eV.", "check_against_measurements": {"summary": "This method failed its comparison with measurements on such contacts. Against published electron barriers of 28 contacts on ZnO and β-Ga₂O₃, it was 0.57 eV off (root mean square), and 0.28 eV too low on average. The difference between two contacts was 0.75 eV off, which is worse than the 0.25 eV of predicting none, as it makes barriers vary with the metal far more than measured ones do. Compounds and interface energies are unchecked. That comparison came before the search was made to favour stoichiometric faces, and a rerun of most of its cases was still worse than predicting none. The calculated gaps of ZnO and β-Ga₂O₃ are only 2.50 and 4.19 eV, against a measured 3.35 (as quoted in Allen's thesis, University of Canterbury, 2008) and 4.88 (as quoted by Mock et al., Physical Review B 96, 245205, 2017), so hole barriers are probably too low. So these values are this method's, and aren't known to be a real contact's.", "properties": {}}, "notes": ["every interface is clean and at 0 K; the search lets the outer 3 to 4 Å of each crystal mix, which for a reactive metal can take up most or all of the contact, as that may be only 11 Å thick", "the search is short and can miss the lowest arrangement, and the barriers have no image lowering or band bending", "the k-mesh is shifted to leave out the zone's centre, so states at a band's very edge aren't sampled; a negative barrier means that the Fermi level lies in the band, and its size is rough", "VASP supplied the band edges' small steps from the k-mesh to the true extrema, and the spin–orbit shift", "in choosing the cells, any more or less O than a stoichiometric face has was priced at whichever end of the semiconductor's range of chemical potentials favours it least"], "caution": "Some of these results are doubtful; see the notes after them.", "electron_barrier_eV": 0.03, "hole_barrier_eV": 4.59, "hse06_band_gap_eV": 4.62, "interface_energy_J_per_m2": -4.21, "interface_energy_with_no_reservoir_J_per_m2": -1.57, "values_are": "means over the cells", "cells_without_a_result": 0, "barrier_standard_error_eV": 0.35, "barrier_standard_error_is": "from the difference between a cell's two interfaces", "chemical_potentials_against_the_elements_eV": {"Ga": -2.59, "O": -1.72, "Y": -0.39, "Ni": -0.39}, "cells": [{"contact_face": "(010)", "contact_strains_percent": [4.1, -5.9], "area_angstrom2": 38.7, "formula": "Ga33Ni13O56Y17", "electron_barrier_eV": 0.03, "hole_barrier_eV": 4.59, "interface_energy_J_per_m2": -4.21, "rough_electron_barriers_at_the_semiconductors_upper_and_lower_faces_from_the_field_in_its_middle_eV": [-0.31, 0.38], "k_mesh": [6, 4, 1], "largest_force_eV_per_angstrom": 0.118, "relaxation_settled": true, "thickest_mixed_layer_angstrom": 1.6, "contact_atoms": 30, "contact_atoms_over_3.6_angstrom_from_the_semiconductors": 16, "structure_from_the_learned_potential": {"lattice_angstrom": [[5.325, 0.0, 0.0], [0.659, 7.264, 0.0], [2.048, -1.303, 38.904]], "species": ["Ni", "Ni", "Y", "Y", "O", "O", "Ni", "O", "Y", "Y", "Ga", "O", "O", "O", "O", "Ga", "Ga", "Ga", "Ga", "O", "O", "O", "O", "O", "O", "Ga", "Ga", "Ga", "Ga", "O", "O", "O", "O", "O", "O", "Ga", "Ga", "Ga", "Ga", "O", "O", "O", "O", "O", "O", "Ga", "Ga", "Ga", "Ga", "O", "O", "O", "O", "O", "O", "Ga", "Ga", "Ga", "Ga", "O", "O", "O", "O", "O", "O", "Ga", "Ga", "Ga", "Ga", "O", "O", "O", "O", "O", "O", "Ga", "Ga", "Ga", "Ga", "O", "O", "O", "O", "O", "O", "Ga", "Ga", "Ga", "O", "Ga", "O", "O", "O", "Y", "O", "Y", "Y", "O", "O", "Y", "Ni", "Ni", "Y", "Ni", "Y", "Y", "Ni", "Ni", "Y", "Ni", "Y", "Ni", "Y", "Y", "Ni", "Ni", "Y", "Ni", "Y"], "cartesian_positions_angstrom": [[1.532, 5.141, -14.764], [2.769, 1.641, -14.649], [5.261, 0.459, -14.345], [4.164, 4.418, -14.173], [1.604, 1.319, -13.146], [2.311, 4.985, -13.073], [1.927, 3.156, -12.967], [4.866, 6.401, -12.873], [2.926, 0.443, -11.548], [0.818, 5.288, -11.429], [3.547, 3.399, -11.055], [2.287, 6.512, -10.481], [2.874, 1.909, -9.757], [5.088, 6.812, -9.784], [1.148, 4.261, -9.489], [4.453, 4.574, -8.945], [1.673, 6.209, -8.732], [1.434, 2.622, -8.648], [4.244, 1.024, -8.647], [0.895, 0.773, -8.075], [4.799, 2.841, -8.028], [3.175, 5.461, -7.803], [0.501, 5.487, -7.306], [3.503, 0.69, -6.983], [2.161, 2.942, -6.972], [4.37, 6.171, -6.258], [1.947, 4.722, -6.24], [1.641, 1.039, -6.216], [4.029, 2.598, -6.211], [3.885, 4.359, -5.508], [2.436, 6.54, -5.509], [5.496, 1.814, -5.291], [2.831, 1.816, -4.739], [1.2, 4.34, -4.528], [5.114, 6.554, -4.529], [1.357, 2.582, -3.738], [4.298, 1.05, -3.738], [4.627, 4.682, -3.738], [1.687, 6.214, -3.738], [0.873, 0.713, -2.982], [4.781, 2.919, -2.982], [3.157, 5.448, -2.76], [5.819, 5.448, -2.225], [3.536, 0.713, -2.003], [2.119, 2.919, -2.003], [4.349, 6.214, -1.246], [1.965, 4.682, -1.246], [1.635, 1.05, -1.246], [4.019, 2.582, -1.246], [3.865, 4.345, -0.489], [2.449, 6.551, -0.489], [5.49, 1.816, -0.267], [2.827, 1.816, 0.267], [1.203, 4.345, 0.489], [5.111, 6.551, 0.489], [1.357, 2.582, 1.246], [4.298, 1.05, 1.246], [4.627, 4.682, 1.246], [1.687, 6.214, 1.246], [0.873, 0.713, 2.003], [4.781, 2.919, 2.003], [3.157, 5.448, 2.225], [0.494, 5.448, 2.76], [3.536, 0.713, 2.982], [2.119, 2.919, 2.982], [4.349, 6.214, 3.738], [1.965, 4.682, 3.738], [1.635, 1.05, 3.738], [4.019, 2.582, 3.738], [3.843, 4.356, 4.536], [2.446, 6.56, 4.523], [5.48, 1.772, 4.749], [2.796, 1.799, 5.318], [1.156, 4.4, 5.496], [5.058, 6.567, 5.606], [1.302, 2.625, 6.118], [1.664, 6.168, 6.206], [4.255, 1.074, 6.308], [4.544, 4.781, 6.295], [4.704, 2.956, 6.831], [0.884, 0.593, 7.052], [3.054, 5.407, 7.266], [1.644, 2.804, 8.02], [0.484, 5.359, 8.089], [3.77, 1.086, 8.329], [1.916, 0.736, 8.572], [5.077, 2.618, 8.605], [2.227, 4.481, 8.681], [3.919, 3.765, 9.543], [4.937, 5.337, 9.755], [3.19, 6.566, 9.777], [0.676, 1.432, 9.959], [1.348, 4.449, 10.388], [3.92, 0.961, 10.738], [5.15, 6.248, 11.522], [2.088, 6.193, 11.725], [1.179, 2.84, 11.929], [4.437, 2.546, 12.122], [2.257, 0.923, 12.384], [5.005, 5.564, 13.971], [2.224, 4.561, 14.052], [0.964, 0.643, 14.056], [3.621, 1.956, 14.055], [3.651, 3.977, 16.044], [2.581, 6.525, 16.15], [0.963, 2.889, 16.098], [4.776, 0.309, 15.905], [0.782, 0.829, 18.138], [3.572, 1.841, 18.121], [2.492, 4.44, 18.148], [5.196, 5.568, 18.157], [3.619, 3.934, 20.197], [2.593, 6.563, 20.225], [0.931, 2.839, 20.238], [4.728, 0.342, 20.234], [0.772, 0.761, 22.381], [3.52, 1.829, 22.312], [2.473, 4.423, 22.233], [5.202, 5.539, 22.222]]}, "structure_relaxed_in_r2scan": {"lattice_angstrom": [[5.325, 0.0, 0.0], [0.659, 7.264, 0.0], [1.957, -1.36, 38.837]], "species": ["Ni", "Ni", "Y", "Y", "O", "O", "Ni", "O", "Y", "Y", "Ga", "O", "O", "O", "O", "Ga", "Ga", "Ga", "Ga", "O", "O", "O", "O", "O", "O", "Ga", "Ga", "Ga", "Ga", "O", "O", "O", "O", "O", "O", "Ga", "Ga", "Ga", "Ga", "O", "O", "O", "O", "O", "O", "Ga", "Ga", "Ga", "Ga", "O", "O", "O", "O", "O", "O", "Ga", "Ga", "Ga", "Ga", "O", "O", "O", "O", "O", "O", "Ga", "Ga", "Ga", "Ga", "O", "O", "O", "O", "O", "O", "Ga", "Ga", "Ga", "Ga", "O", "O", "O", "O", "O", "O", "Ga", "Ga", "Ga", "O", "Ga", "O", "O", "O", "Y", "O", "Y", "Y", "O", "O", "Y", "Ni", "Ni", "Y", "Ni", "Y", "Y", "Ni", "Ni", "Y", "Ni", "Y", "Ni", "Y", "Y", "Ni", "Ni", "Y", "Ni", "Y"], "cartesian_positions_angstrom": [[1.587, 5.2, -14.722], [2.804, 1.617, -14.61], [5.3, 0.499, -14.298], [4.211, 4.38, -14.225], [1.632, 1.273, -13.081], [2.412, 4.946, -13.046], [1.952, 3.118, -12.942], [4.955, 6.391, -12.813], [2.938, 0.372, -11.544], [0.9, 5.215, -11.452], [3.632, 3.264, -11.122], [2.284, 6.48, -10.437], [2.822, 1.873, -9.732], [5.08, 6.729, -9.656], [1.055, 4.274, -9.428], [4.348, 4.581, -9.038], [1.587, 6.209, -8.718], [1.392, 2.622, -8.645], [4.192, 1.027, -8.638], [0.864, 0.778, -8.03], [4.741, 2.845, -8.02], [3.148, 5.452, -7.782], [0.527, 5.521, -7.2], [3.486, 0.694, -6.947], [2.126, 2.934, -6.947], [4.36, 6.166, -6.26], [1.949, 4.721, -6.236], [1.623, 1.033, -6.223], [4.016, 2.597, -6.227], [3.876, 4.35, -5.481], [2.455, 6.549, -5.465], [5.484, 1.814, -5.262], [2.827, 1.822, -4.708], [1.205, 4.343, -4.494], [5.11, 6.548, -4.495], [1.357, 2.582, -3.738], [4.298, 1.05, -3.738], [4.627, 4.682, -3.738], [1.687, 6.214, -3.738], [0.873, 0.713, -2.982], [4.781, 2.919, -2.982], [3.157, 5.448, -2.76], [5.819, 5.448, -2.225], [3.536, 0.713, -2.003], [2.119, 2.919, -2.003], [4.349, 6.214, -1.246], [1.965, 4.682, -1.246], [1.635, 1.05, -1.246], [4.019, 2.582, -1.246], [3.865, 4.345, -0.489], [2.449, 6.551, -0.489], [5.49, 1.816, -0.267], [2.827, 1.816, 0.267], [1.203, 4.345, 0.489], [5.111, 6.551, 0.489], [1.357, 2.582, 1.246], [4.298, 1.05, 1.246], [4.627, 4.682, 1.246], [1.687, 6.214, 1.246], [0.873, 0.713, 2.003], [4.781, 2.919, 2.003], [3.157, 5.448, 2.225], [0.494, 5.448, 2.76], [3.536, 0.713, 2.982], [2.119, 2.919, 2.982], [4.349, 6.214, 3.738], [1.965, 4.682, 3.738], [1.635, 1.05, 3.738], [4.019, 2.582, 3.738], [3.851, 4.362, 4.508], [2.436, 6.554, 4.495], [5.482, 1.775, 4.706], [2.799, 1.804, 5.277], [1.152, 4.39, 5.451], [5.052, 6.572, 5.564], [1.294, 2.618, 6.115], [1.645, 6.161, 6.211], [4.23, 1.062, 6.326], [4.56, 4.784, 6.319], [4.721, 2.943, 6.794], [0.914, 0.601, 7.011], [3.033, 5.376, 7.214], [1.647, 2.814, 7.984], [0.453, 5.358, 7.977], [3.765, 1.079, 8.256], [1.913, 0.754, 8.578], [5.057, 2.596, 8.594], [2.236, 4.478, 8.662], [3.92, 3.787, 9.467], [4.933, 5.346, 9.709], [3.17, 6.579, 9.726], [0.649, 1.458, 9.913], [1.333, 4.475, 10.316], [3.928, 0.941, 10.808], [5.101, 6.19, 11.472], [2.079, 6.21, 11.74], [1.164, 2.868, 11.914], [4.415, 2.626, 12.074], [2.281, 0.953, 12.324], [4.984, 5.561, 13.935], [2.233, 4.573, 14.045], [0.897, 0.686, 13.989], [3.615, 2.003, 14.017], [3.598, 4.018, 16.054], [2.537, 6.579, 16.081], [0.911, 2.91, 16.092], [4.735, 0.344, 15.884], [0.721, 0.838, 18.113], [3.518, 1.836, 18.092], [2.499, 4.483, 18.124], [5.178, 5.587, 18.126], [3.587, 3.934, 20.134], [2.573, 6.584, 20.201], [0.892, 2.854, 20.19], [4.728, 0.363, 20.222], [0.743, 0.771, 22.362], [3.485, 1.83, 22.297], [2.452, 4.414, 22.163], [5.19, 5.534, 22.184]]}}], "notes_on_the_results": {"notes": ["in cell 1 one or more of the contact's atoms have at least four O neighbours, as in their oxide, which the mixed layer's thickness can miss; the barrier is that of this reacted interface", "in cell 1 the two interfaces together hold much more O than the semiconductor's formula gives, as the search could add and remove atoms; a real contact with less O to draw on could have another barrier", "at electron barriers under 0.27 eV the Fermi level is inside r²SCAN's own conduction band, whose electrons may hold the barrier up", "in its cell the two crystals have mixed, so the interface isn't abrupt: the barrier there is that of the mixed layer found, and not of the contact's own crystal and face, and the interface energy includes the heat of that reaction, as far as this thin cell and short search let it go", "the search could add or remove atoms at the chemical potentials given, as if from a reservoir, and the interface energy includes what that gained; had the two crystals been their only source, with pure elements left over, the same cells would give −1.57 J/m², or less if those elements reacted in turn"]}, "run_times": ["structure search with the learned potential PET-MAD (119 atoms): 666 s on 16 vCPUs (AMD EPYC).", "r²SCAN relaxation in our DFT code (119 atoms): 436 s on 16 vCPUs (Intel Xeon).", "r²SCAN single point in our DFT code (119 atoms): 859 s on 16 vCPUs (Intel Xeon)."]}